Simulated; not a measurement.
{"formula": "C16H12FeN8", "space_group": "C2/c", "property": "Mössbauer parameters", "of": {"nucleus": "57Fe"}, "method": {"name": "r²SCAN+rVV10", "program": "dft", "known_error": "In our tests its isomer shifts missed 37 measured ones by 0.07 mm/s on average, and its splittings were typically a quarter off, but far more in FeSi, FeP and FeSe and where d orbitals are nearly degenerate."}, "notes": ["The parameters are for atoms at rest. Velocities are for the γ ray of 14.41 keV. The splitting has the sign of eQVzz, for the excited level's tabulated quadrupole moment Q of +160 mb (Stone, IAEA, INDC(NDS)-0833, 2021).", "The isomer shift is against α-iron, at room temperature, from the density at the nucleus by a straight line that is fitted to the measured shifts of 37 sites.", "Where the asymmetry is near 1, the signs and Vzz's axis say little.", "The remaining notes are on the crystal's structure and ground state.", "The gap in r²SCAN+rVV10 is typically 20 to 30% too narrow, by our tests."], "caution": "The crystal's structure or ground state is in some doubt; see the notes after the results.", "values": {"sites": {"Fe": {"isomer_shift_mm_per_s": 0.35, "quadrupole_splitting_mm_per_s": 0.61, "Vzz_1e21_V_per_m2": 3.32, "asymmetry": 0.82, "Vzz_axis": "towards a neighbouring N"}}}, "structure": {"cell": {"a": 7.905, "b": 15.961, "c": 12.684, "beta": 97.89}, "sites": [["Fe", "4e", 0, 0.1052, 0.25], ["C", "8f", 0.024, 0.2544, 0.5767], ["C", "8f", 0.0754, 0.2744, 0.2232], ["C", "8f", 0.1337, 0.2414, 0.8729], ["C", "8f", 0.1552, 0.346, 0.1912], ["C", "8f", 0.1986, 0.1617, 0.8566], ["C", "8f", 0.2227, 0.3098, 0.8407], ["C", "8f", 0.196, 0.0209, 0.6313], ["C", "8f", 0.1962, 0.0826, 0.473], ["N", "8f", 0.1352, 0.1968, 0.2054], ["N", "8f", 0.1388, 0.0204, 0.1936], ["N", "8f", 0.2274, 0.4328, 0.4317], ["N", "8f", 0.1375, 0.1006, 0.3867], ["H", "8f", 0.0102, 0.227, 0.497], ["H", "8f", 0.0527, 0.3207, 0.5705], ["H", "8f", 0.1025, 0.4071, 0.2032], ["H", "8f", 0.1343, 0.106, 0.88], ["H", "8f", 0.134, 0.2239, 0.6229], ["H", "8f", 0.1788, 0.3729, 0.8522]], "relaxed_in": "r²SCAN+rVV10", "starting_structure": "a measured one from the Crystallography Open Database"}, "ground_state": {"method": "r²SCAN+rVV10", "program": "dft", "energy_above_hull_meV_per_atom": 224, "magnetic_order": "none"}, "notes_on_the_results": {"notes": ["By Löwdin's projections, Fe's d orbitals hold 6.58 electrons, and dxy + dx²−y² − (dxz + dyz)/2 − dz² is +0.12, with z along the axis of Vzz. These counts move charge from anions to cations, so they compare only between sites with like neighbours, and to about 0.03 electron. A positive imbalance makes Vzz more positive, but uneven p orbitals, which aren't counted, often outweigh it.", "The remaining notes are on the crystal's structure and ground state.", "The crystal's relaxation moved far from the starting structure.", "Its volume ends 5% smaller and its cell's c ends 7% shorter than in the measured structure from which it began. The calculation leaves out thermal and zero-point expansion.", "An atom of Fe has a shortest bond of 1.92 Å, against 2.13 in the starting structure. So it may have ended in a lower spin state than the real crystal's, and then the structure, moments and gap aren't the real one's."]}, "run_times": {"this_property": ["r²SCAN+rVV10 single point with electric field gradients (74 atoms, 60 k-points): 40 s on 16 vCPUs (AMD EPYC).", "r²SCAN+rVV10 single point (74 atoms, 60 k-points): 74 s on 16 vCPUs (AMD EPYC).", "Together these used 30 vCPU-minutes."]}}